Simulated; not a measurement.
{"title": "H• breaking the Si–C back bond of (*CH₂)₂(*O)SiF, from the C side, on α-cristobalite SiO₂(101) with 4.9 single silanols per nm²", "sort": "a radical's attack on a back bond", "process": "chemical etching, by neutral molecules or atoms in a vacuum, with no ions, light or solvent", "equation": "(*CH₂)₂(*O)SiF + H(g) → (*CH₂)(*O)SiF• + *CH₃", "notation": "A star marks an atom that is bound to the rest of the solid, a dot a dangling bond, and (g) one molecule or atom in the gas.", "surface": "α-cristobalite SiO₂(101) with 4.9 single silanols per nm². CH₂ took the place of two of the O atoms that bind the reacting atom to the solid. On the reacting Si atom, F took the place of OH.", "molecules": ["H, hydrogen atom"], "series": [{"series": "A radical breaks one of a surface atom's bonds (the etchant: H; the surface: α-cristobalite SiO₂(101) with 4.9 single silanols per nm²; the site: 1; the atom's end groups: F; the atom's bonds to the solid: 3; the atom that the radical attacks: its neighbour; the atom's replaced neighbours: 2 CH₂; the kind of bond: one to the solid)", "what_changes": "the bond", "here": "to *CH₂ (a back bond)"}, {"series": "A radical breaks one of a surface atom's bonds (the etchant: H; the surface: α-cristobalite SiO₂(101) with 4.9 single silanols per nm²; the site: 1; the bond: to *CH₂ (a back bond); the atom's end groups: F; the atom's bonds to the solid: 3; the atom's replaced neighbours: 2 CH₂)", "what_changes": "the atom that the radical attacks", "here": "its neighbour"}, {"series": "A radical breaks one of a surface atom's bonds (the etchant: H; the surface: α-cristobalite SiO₂(101) with 4.9 single silanols per nm²; the site: 1; the atom's end groups: F; the atom's bonds to the solid: 3; the atom that the radical attacks: its neighbour; the kind of bond: one to the solid)", "what_changes": "the atom's replaced neighbours, and where an atom has unlike bonds the one that breaks", "here": "2 CH₂, bond to *CH₂ (a back bond)"}], "method": {"slab": "The slab was cut from the bulk crystal, with two sheets of tetrahedra. Its lowest layers are held at the bulk's places, and their cut bonds are capped with H. Its top was annealed with the learned potential PET-MAD-S 1.6, and r²SCAN+rVV10 then chose among several forms. For this record DFT relaxed all but the 40 held atoms of the slab's 115 (Si₃₂C₂H₁₉O₆₁F), in a periodic cell of 12.86 by 12.86 Å at 99° (1.63 nm²) that is 22.5 Å high.", "dft": "Plane-wave PAW DFT, with a cutoff of 570 eV (around which the plane waves fade out), the Γ point alone, Gaussian smearing of 0.01 eV and a dipole correction. Each gas is one molecule in a box, at the same cutoff. Structures were converged on r²SCAN+rVV10's own forces, to 0.03 eV/Å unless a doubt says otherwise, by our optimiser, in which a learned potential only chooses the next point. Each energy is then a single point with a search for lower electronic states, magnetic ones included. The values in HSE06-D3(BJ), rev-vdW-DF2, RPBE and ωB97M-V are such single points on r²SCAN+rVV10's structures, and not those methods' own minima or saddles. RPBE has no dispersion term, so can put a state that dispersion binds, as it does a large adsorbed molecule, far too high.", "search": "Paths were searched with the potential PET-MAD (PET-MAD-S 1.6, learned from r²SCAN without spin), with D3(BJ) added. From 2 choices of reacting atoms it relaxed 179 poses with the bonds half made, tried to climb from 36 of them to saddles, and drove the bonds from 42 other starts, and found 1 path. One of the lowest paths was then tried in DFT. Each saddle has a negative curvature in DFT, and was followed down on both sides. A lower path, or another reaction altogether, may exist. Any barrier between the gas and the path's start wasn't searched for in DFT. Beside those counts, a second search from 40 new starts, with another learned potential, offered DFT no further path. Paths that begin after some other reaction were refused. The lowest product was also sought by a second search, from new starts. Products with no other broken bond were also sought from every side of the bond. In a further try DFT led the etchant to the bond along 5 open lines, which PET-MAD had helped to choose. On a line, one of the etchant's atoms was held near points 0.2 Å apart while the rest relaxed roughly, and was then let go. Saddles were sought freely from the humps of any line that ended as asked. Of 5 starts, 2 gave the step's new bonds with no other change, and 2 took the etchant to another atom or bond. That gave no sound path that is over 0.1 eV lower.", "clusters": "A value “on a cluster” is the slab's in ωB97M-V, plus the named method's less ωB97M-V's on C2H10FOSi2, which is cut from each structure around the reacting atoms, with H on its 5 cut bonds. A gas is its own cluster. Those runs are the DFT code's, all-electron and scalar-relativistic, with the functionals in x2c-TZVPPall with added diffuse functions, and with no counterpoise correction. CCSD(T) is on restricted Hartree–Fock orbitals, with a frozen core and frozen natural orbitals, in x2c-TZVPPall, and MP2 adds the step to x2c-QZVPPall with diffuse functions, without extrapolating. Whatever the cluster leaves out, such as most of a molecule's binding by dispersion, stays the hybrid's. As a test of the cut, the change from r²SCAN+rVV10 to ωB97M-V in the barrier differs by 0.05 eV between cluster and slab, or 4% of that value.", "zero_point_terms": "They are harmonic, from the vibrations of 11 atoms at and around the reacting bonds, with all the others held.", "warnings": "The optimiser's points go through the program's interface for dynamics, which can warn of a trajectory's energy whenever the search jumps to an unrelated structure. A real change of electronic state at a given structure shows against its single point, and is then listed as a doubt."}, "known_errors": ["For five abstractions of H from silanes and germane by H or Br atoms in the gas, whose measured activation energies are 0.03 to 0.22 eV, r²SCAN+rVV10 and HSE06-D3(BJ) gave no barrier, and CCSD(T) on r²SCAN+rVV10's paths was 67% too low, so all missed our mark. The highest step of one atom's removal didn't predict the measured activation energies of eight whole etches of Si and SiO₂, and missed our mark. Three of those, all by halogens or their atoms, had a stage for which no path to a stable product was found, and the other five were off by 0.8 eV on average (about 80%).", "In a random 44 steps with a whole barrier, a harder search from another seed moved that by a mean 0.04 eV (3%), and lowered no highest saddle by over 0.05 eV, but in two it found only a barrier 0.3 or 0.5 eV (5 or 48%) higher. Of eight with a partial or stray path, it lowered one by 1.05 eV (75% of those barriers' mean). Of 11 with no barrier, it gave a saddle in one. ", "Energies are electronic ones, extrapolated to no smearing, with no zero-point, thermal or entropy terms and no spin–orbit coupling. They hold for this slab and coverage, and the slab's size wasn't varied for this case.", "A radical's barrier depends on the side from which it comes, and even a harder search can miss the best side. "], "doubts": ["Semilocal DFT spreads an unpaired electron too widely, which usually lowers a radical's barriers, and can remove them.", "Some of these results are doubtful; see the notes after them."], "reacting_bonds": {"mechanism_searched": "The radical binds to C, and the bond parts. An attack on the bond's other atom is another step.", "site_and_mechanism": "directly", "bonds_to_form": ["C85–H116"], "bonds_to_break": ["Si81–C85"]}, "outcome": "One saddle was found on the path.", "values": [{"quantity": "barrier", "definition": "The energy of the saddle less that of intermediate 1. That minimum lies above the reactants apart in ωB97M-V, so there the rise from the gas is larger.", "eV": {"r²SCAN+rVV10": 1.16, "CCSD(T) on a cluster": 1.42, "HSE06-D3(BJ)": 1.29, "rev-vdW-DF2": 1.02, "RPBE": 1.14, "ωB97M-V": 1.4}, "agreement": "The slab's 4 methods with dispersion span 0.38 eV, or 33% of r²SCAN+rVV10's value.", "zero_point_term_to_add_eV": {"r²SCAN+rVV10": 0.06}}, {"quantity": "saddle's energy from the gas", "definition": "The energy of the saddle less that of the reactants apart. It's negative where the saddle lies below the gas's level.", "eV": {"r²SCAN+rVV10": 1.08, "CCSD(T) on a cluster": 1.43, "HSE06-D3(BJ)": 1.26, "rev-vdW-DF2": 0.96, "RPBE": 1.22, "ωB97M-V": 1.44}, "agreement": "The slab's 4 methods with dispersion agree on the sign, and span 0.48 eV, or 44% of r²SCAN+rVV10's value. RPBE, without dispersion, has the same sign as r²SCAN+rVV10.", "zero_point_term_to_add_eV": {"r²SCAN+rVV10": 0.09}}, {"quantity": "reverse barrier", "definition": "The energy of the saddle less that of the path's end.", "eV": {"r²SCAN+rVV10": 1.36, "CCSD(T) on a cluster": 1.53, "HSE06-D3(BJ)": 1.39, "rev-vdW-DF2": 1.29, "RPBE": 1.21, "ωB97M-V": 1.49}, "agreement": "The slab's 4 methods with dispersion span 0.20 eV, or 15% of r²SCAN+rVV10's value.", "zero_point_term_to_add_eV": {"r²SCAN+rVV10": -0.16}}, {"quantity": "largest rise", "definition": "Each method's own largest rise from one state to a later one, between the reactants and the products, among the states that it calculated. In r²SCAN+rVV10 it's from intermediate 1 to the saddle.", "eV": {"r²SCAN+rVV10": 1.16, "CCSD(T) on a cluster": 1.43, "HSE06-D3(BJ)": 1.29, "rev-vdW-DF2": 1.02, "RPBE": 1.22, "ωB97M-V": 1.44}, "agreement": "The slab's 4 methods with dispersion span 0.42 eV, or 36% of r²SCAN+rVV10's value.", "zero_point_term_to_add_eV": {"r²SCAN+rVV10": 0.06}}, {"quantity": "adsorption energy", "definition": "The energy of intermediate 1 less that of the reactants apart. It's negative where the gas binds, before it reacts. Only places near the reacting sites were searched.", "eV": {"r²SCAN+rVV10": -0.08, "CCSD(T) on a cluster": 0.01, "HSE06-D3(BJ)": -0.03, "rev-vdW-DF2": -0.07, "RPBE": 0.08, "ωB97M-V": 0.04}, "agreement": "The slab's 4 methods with dispersion disagree on the sign, and span 0.12 eV. RPBE, without dispersion, has the opposite sign to r²SCAN+rVV10.", "zero_point_term_to_add_eV": {"r²SCAN+rVV10": 0.03}}, {"quantity": "reaction energy", "definition": "The energy of the path's end less that of the reactants apart. It's negative where the step releases energy. The product is the minimum in which this path ends, and may not be the lowest.", "eV": {"r²SCAN+rVV10": -0.28, "CCSD(T) on a cluster": -0.1, "HSE06-D3(BJ)": -0.13, "rev-vdW-DF2": -0.33, "RPBE": 0.01, "ωB97M-V": -0.05}, "agreement": "The slab's 4 methods with dispersion agree on the sign, and span 0.28 eV, or 100% of r²SCAN+rVV10's value.", "zero_point_term_to_add_eV": {"r²SCAN+rVV10": 0.25}}], "rate_constants": {"about": "log₁₀ of rates in s⁻¹ over one saddle at one site, by harmonic transition-state theory. Each takes its method's energies, and r²SCAN+rVV10's quantum vibrations of the atoms that the zero-point terms cover, with those under 50 cm⁻¹ raised to that. The spread is that of the methods with dispersion. It isn't the whole error, since tunnelling, other paths, anharmonic motion and the other atoms' entropy are left out. None is given where a barrier is too low for the theory, or from a molecule that the method binds by under 3kT. They haven't been checked against measurements, and aren't rates of growth or etching.", "tables": [{"of": "From the gas over the saddle. It's for a free site and an ideal gas at 1 Torr, and holds while adsorbed molecules mostly desorb again. None is given where they would mostly fill the site.", "rates": [{"celsius": 25, "log10_per_second": {"r²SCAN+rVV10": -14.3, "CCSD(T) on a cluster": -20.3, "HSE06-D3(BJ)": -17.3, "rev-vdW-DF2": -12.2, "RPBE": -16.7, "ωB97M-V": -20.4}, "spread_in_decades": 8.2}, {"celsius": 250, "log10_per_second": {"r²SCAN+rVV10": -6.0, "CCSD(T) on a cluster": -9.4, "HSE06-D3(BJ)": -7.7, "rev-vdW-DF2": -4.8, "RPBE": -7.3, "ωB97M-V": -9.5}, "spread_in_decades": 4.7}, {"celsius": 600, "log10_per_second": {"r²SCAN+rVV10": -1.5, "CCSD(T) on a cluster": -3.6, "HSE06-D3(BJ)": -2.6, "rev-vdW-DF2": -0.8, "RPBE": -2.4, "ωB97M-V": -3.6}, "spread_in_decades": 2.8}]}, {"of": "Backwards from the path's end over the saddle.", "rates": [{"celsius": 25, "log10_per_second": {"r²SCAN+rVV10": -7.6, "CCSD(T) on a cluster": -10.6, "HSE06-D3(BJ)": -8.2, "rev-vdW-DF2": -6.4, "RPBE": -5.2, "ωB97M-V": -9.9}, "spread_in_decades": 4.2}, {"celsius": 250, "log10_per_second": {"r²SCAN+rVV10": 1.2, "CCSD(T) on a cluster": -0.5, "HSE06-D3(BJ)": 0.8, "rev-vdW-DF2": 1.8, "RPBE": 2.5, "ωB97M-V": -0.2}, "spread_in_decades": 2.3}, {"celsius": 600, "log10_per_second": {"r²SCAN+rVV10": 5.9, "CCSD(T) on a cluster": 4.9, "HSE06-D3(BJ)": 5.7, "rev-vdW-DF2": 6.3, "RPBE": 6.7, "ωB97M-V": 5.1}, "spread_in_decades": 1.4}]}]}, "notes": ["Where two minima follow each other on the path, the saddle between them wasn't located. They can differ in conformation or in bonding.", "A separate search over sites and conformers found no product of this equation alone that lies more than 0.05 eV below this path's."], "states": {"about": "All of these are r²SCAN+rVV10's, unless a key names another method. An atom's number is its place in the cell, and a bonded neighbour is any atom within about 1.3 times the sum of the covalent radii, which at a saddle can be a mere contact. Energies count from the surface before the step, with any arriving gas far away. An imaginary wavenumber is from DFT's curvature along a direction that the optimiser's model gave, so its size is a lower limit. Stiff vibrations are the harmonic ones above 1300 cm⁻¹, of the atoms around the reacting bonds alone. Atoms' moments are Hirshfeld's. A slab's gap and edges are those of the whole thin slab at its k-points, surface states and underside included, so they aren't the material's own. The dipole is the whole cell's, and is positive where its positive end is on top.", "in_order": [{"state": "the surface before the step", "is": "a minimum", "lengths_Å": {"Si81–C85": 1.84}, "stiff_vibrations_per_cm": [1378, 1391, 3026, 3029, 3079, 3083], "bonded_neighbours_Å": {"Si81": "F115 1.60, O57 1.63, C78 1.83, C85 1.84", "C85": "H112 1.09, H111 1.10, Si81 1.84, Si61 1.85"}, "bader_charges_e": {"Si81": 3.18, "C85": -1.54}, "gap_eV": {"r²SCAN+rVV10": 6.31, "HSE06-D3(BJ)": 7.14}, "band_edges_from_the_vacuum_eV": {"r²SCAN+rVV10": {"highest_filled": -7.69, "lowest_empty": -1.39}, "HSE06-D3(BJ)": {"highest_filled": -8.39, "lowest_empty": -1.24}}, "dipole_e_Å": 0.1, "angles_deg": {"Si81–C85–Si61": 121}}, {"state": "the arriving gas", "is": "an atom of H", "bonded_neighbours_Å": {"H116": "none"}, "bader_charges_e": {"H116": 0.0}, "moments_muB": {"molecule": 1.0, "H116": 1.0}}, {"state": "the path's start", "is": "a minimum", "energy_eV": -0.08, "lengths_Å": {"C85–H116": 3.28, "Si81–C85": 1.84}}, {"state": "intermediate 1", "is": "a minimum", "energy_eV": -0.08, "lengths_Å": {"C85–H116": 3.34, "Si81–C85": 1.84}, "stiff_vibrations_per_cm": [1374, 1388, 3023, 3031, 3081, 3081], "bonded_neighbours_Å": {"Si81": "F115 1.60, O57 1.63, C78 1.83, C85 1.84", "C85": "H112 1.09, H111 1.10, Si81 1.84, Si61 1.85", "H116": "none"}, "bader_charges_e": {"Si81": 3.18, "C85": -1.54, "H116": 0.01}, "moments_muB": {"cell": 1.0, "H116": 0.88}, "gap_eV": {"r²SCAN+rVV10": 4.73, "HSE06-D3(BJ)": 6.57}, "dipole_e_Å": 0.12}, {"state": "the saddle", "is": "a saddle", "energy_eV": 1.08, "lengths_Å": {"C85–H116": 1.43, "Si81–C85": 2.16}, "angles_deg": {"Si81–C85–H116": 166}, "imaginary_wavenumber_per_cm": 1040, "stiff_vibrations_per_cm": [1327, 1374, 3031, 3036, 3086, 3139], "bonded_neighbours_Å": {"Si81": "F115 1.61, O57 1.64, C78 1.84, C85 2.16", "C85": "H112 1.09, H111 1.09, Si61 1.85, Si81 2.16", "H116": "none"}, "bader_charges_e": {"Si81": 2.71, "C85": -1.08, "H116": -0.06}, "moments_muB": {"cell": 1.0, "H116": 0.34, "Si81": 0.27}, "gap_eV": {"r²SCAN+rVV10": 2.02, "HSE06-D3(BJ)": 2.42}, "dipole_e_Å": 0.11}, {"state": "the path's end", "is": "a minimum", "energy_eV": -0.28, "lengths_Å": {"C85–H116": 1.1, "Si81–C85": 3.23}, "stiff_vibrations_per_cm": [1375, 1440, 1451, 2991, 3042, 3055, 3093, 3135], "bonded_neighbours_Å": {"Si81": "F115 1.61, O57 1.63, C78 1.85", "C85": "H111 1.09, H112 1.09, H116 1.10, Si61 1.84", "H116": "C85 1.10"}, "bader_charges_e": {"Si81": 2.43, "C85": -0.81, "H116": 0.03}, "moments_muB": {"cell": 1.0, "Si81": 0.61}, "gap_eV": {"r²SCAN+rVV10": 2.6, "HSE06-D3(BJ)": 3.11}, "dipole_e_Å": 0.16}]}, "structures": {"about": "Positions in Å of the reacting groups and the atoms that hold them, with the vacuum along +z. The minima and saddles are r²SCAN+rVV10's. The slab is periodic in its plane, so two bonded atoms may be printed a cell apart.", "the path's start": "O57 5.24 11.08 11.64; Si61 7.48 14.04 11.85; C78 3.74 13.33 12.61; Si81 5.10 12.14 12.87; C85 6.64 13.08 13.20; H111 6.41 13.79 14.01; H112 7.41 12.40 13.60; F115 4.74 11.28 14.18; H116 9.28 11.99 14.83", "the saddle": "O57 5.14 11.00 11.59; Si61 7.53 14.16 11.83; C78 3.70 13.29 12.62; Si81 5.13 12.14 12.76; C85 6.77 13.43 13.34; H111 5.99 13.91 13.94; H112 7.27 12.59 13.81; F115 4.95 11.35 14.15; H116 7.68 14.28 14.02", "the path's end": "O57 5.03 10.76 11.68; Si61 7.60 14.30 11.79; C78 3.77 13.10 12.61; Si81 4.68 11.55 13.06; C85 6.88 13.89 13.43; H111 5.97 14.42 13.69; H112 6.75 12.82 13.62; F115 3.70 10.67 13.99; H116 7.66 14.24 14.12"}, "notes_on_the_results": {"doubts": ["The path's end has H116 on the far side of C85 from the bond that parted. "]}, "run_times": ["relaxations with the learned potential PET-MAD and D3(BJ) (115 atoms): 60 s on 8 vCPUs (AMD EPYC).", "r²SCAN+rVV10 relaxation, with the learned potential PET-MAD choosing the steps, 10 runs (115 to 116 atoms): 34 to 632 s each on 16 vCPUs (AMD EPYC, Intel Xeon).", "r²SCAN+rVV10 single point, with a search for lower electronic states, 14 runs (115 to 116 atoms): 46 to 275 s each on 16 vCPUs (AMD EPYC, AMD EPYC 9755, Intel Xeon).", "search for the step's paths with the learned potential PET-MAD and D3(BJ) (116 atoms): 10,865 s on 16 vCPUs (AMD EPYC).", "starts for a second search with the learned potential PET-MAD and D3(BJ) (116 atoms): 324 s on 8 vCPUs (Intel Xeon).", "searches for saddles and their ends with a learned potential, and not DFT (116 atoms): 90 s on one shared H100.", "r²SCAN+rVV10 relaxation of a molecule in the DFT code, with the learned potential PET-MAD choosing the steps (1 atoms): 28 s on 8 vCPUs (AMD EPYC).", "r²SCAN+rVV10 single point of a molecule in the DFT code, with a search for lower electronic states (1 atoms): 33 s on 8 vCPUs (AMD EPYC).", "r²SCAN+rVV10 search for saddles and their ends in the DFT code, with the learned potential PET-MAD choosing the steps (116 atoms): 7,114 s on 16 vCPUs (AMD EPYC 9755).", "search for the lowest product with the learned potential PET-MAD and D3(BJ) (116 atoms): 597 s on 16 vCPUs (AMD EPYC).", "first guesses at the step's saddles with the learned potential PET-MAD and D3(BJ) (116 atoms): 502 s on 16 vCPUs (AMD EPYC).", "relaxations with a learned potential, and not DFT (116 atoms): 38 s on one shared H100.", "checks of the proposed structures with the learned potential PET-MAD and D3(BJ) (116 atoms): 23 s on 8 vCPUs (Intel Xeon).", "rev-vdW-DF2 single point of a molecule in the DFT code, with a search for lower electronic states (1 atoms): 14 s on 8 vCPUs (AMD EPYC).", "RPBE single point of a molecule in the DFT code, with a search for lower electronic states (1 atoms): 9 s on 8 vCPUs (AMD EPYC).", "HSE06-D3(BJ) single point of a molecule in the DFT code, with a search for lower electronic states (1 atoms): 10 s on 8 vCPUs (AMD EPYC).", "ωB97M-V single point of a molecule in the DFT code, with a search for lower electronic states (1 atoms): 30 s on 8 vCPUs (AMD EPYC).", "rev-vdW-DF2 single point, with a search for lower electronic states (115 atoms): 42 s on 16 vCPUs (AMD EPYC).", "RPBE single point, with a search for lower electronic states (115 atoms): 24 s on 16 vCPUs (AMD EPYC).", "HSE06-D3(BJ) single point, with a search for lower electronic states (115 atoms): 193 s on 16 vCPUs (AMD EPYC).", "ωB97M-V single point, with a search for lower electronic states (115 atoms): 487 s on 16 vCPUs (AMD EPYC).", "rev-vdW-DF2 single points on 3 structures in the DFT code, with a search for lower electronic states (116 atoms): 647 s on 16 vCPUs (Intel Xeon).", "RPBE single points on 3 structures in the DFT code, with a search for lower electronic states (116 atoms): 135 s on 16 vCPUs (Intel Xeon).", "HSE06-D3(BJ) single points on 3 structures in the DFT code, with a search for lower electronic states (116 atoms): 1,260 s on 16 vCPUs (Intel Xeon).", "ωB97M-V single points on 3 structures in the DFT code, with a search for lower electronic states (116 atoms): 2,765 s on 16 vCPUs (Intel Xeon 6975P-C).", "r²SCAN+rVV10 force constants by finite differences in the DFT code, 4 runs (115 to 116 atoms): 446 to 1,972 s each on 16 vCPUs (AMD EPYC, AMD EPYC 9755, Intel Xeon).", "r²SCAN+rVV10 force constants by finite differences in the DFT code (1 atoms): 32 s on 8 vCPUs (AMD EPYC).", "search for open lines to the bond with the learned potential PET-MAD and D3(BJ) (116 atoms): 567 s on 16 vCPUs (AMD EPYC).", "r²SCAN+rVV10 search for a direct attack in the DFT code, with the learned potential PET-MAD choosing the steps, 5 runs (116 atoms): 776 to 3,718 s each on 16 vCPUs (AMD EPYC, Intel Xeon).", "search for an intact product with the learned potential PET-MAD and D3(BJ) (116 atoms): 709 s on 16 vCPUs (AMD EPYC).", "single points of a molecule or a capped cluster in HSE06-D3(BJ), ωB97M-V, r²SCAN+rVV10, in a triple-zeta basis, in the DFT code, 5 runs (1 to 16 atoms): 4 to 43 s each on 8 vCPUs (AMD EPYC, Intel Xeon).", "CCSD(T) of a molecule or a capped cluster in a triple-zeta basis, with MP2 in a quadruple-zeta one, in the DFT code, 4 runs (15 to 16 atoms): 66 to 287 s each on 16 vCPUs (Intel Xeon).", "CCSD(T) of a molecule or a capped cluster in a triple-zeta basis, with MP2 in a quadruple-zeta one, in the DFT code (1 atoms): 3 s on 8 vCPUs (AMD EPYC)."]}